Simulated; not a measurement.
{"formula": "YCo2SiP", "space_group": "I4mm", "property": "band gap", "method": {"name": "HSE06, without phonons or spin–orbit coupling", "program": "dft", "known_error": "In our tests HSE06 closed several narrow gaps, of up to 0.3 eV, and an optical one of 0.75 eV. A zero can also be false where the real crystal has a lower symmetry."}, "notes": ["The run keeps the crystal's symmetry, so it could miss a gap that needs orbitals or charges to order.", "The remaining notes are on the crystal's structure and ground state.", "r²SCAN puts the magnetic metals Cr, Fe and Co too low in energy beside many of their compounds, so one that has been made can seem unstable, most of all where that element is among its competing phases.", "r²SCAN can give a metal moments that are too large, or that the real one lacks, and can choose the wrong order."], "structure": {"cell": {"a": 3.881, "c": 9.376}, "sites": [["Y", "2a", 0, 0, 0], ["Co", "4b", 0, 0.5, 0.2459], ["Si", "2a", 0, 0, 0.3689], ["P", "2a", 0, 0, 0.6295]], "relaxed_in": "r²SCAN", "starting_structure": "a calculated one from the Open Quantum Materials Database"}, "values": {"band_gap_eV": 0.0, "sizes_of_the_largest_moments_within_atomic_spheres_μB": {"Co": 0.95}}, "ground_state": {"method": "r²SCAN", "program": "dft", "energy_above_hull_meV_per_atom": 16, "band_gap_eV": 0.0, "magnetic_order": "ferromagnetic"}, "notes_on_the_results": {"notes": ["Neither spin has a gap at the Fermi level in HSE06."]}, "run_times": {"this_property": ["HSE06 single point with band energies (5 atoms, 243 k-points, bands at 10 k-points, spin-polarised): 27 s on 16 vCPUs (AMD EPYC).", "HSE06 single point (5 atoms, 243 k-points, spin-polarised): 16 s on 16 vCPUs (AMD EPYC).", "Together these used 11 vCPU-minutes."]}}